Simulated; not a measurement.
{"material": "amorphous Ti₀.₆Ta₀.₄O₂.₂ on GaN", "family": "amorphous insulators on GaN and silicon carbide", "design": {"channel": "GaN", "host": "Ti", "guest": "Ta", "share": 0.4, "nitrogen": 0}, "what": "one periodic stack of amorphous Ti₀.₆Ta₀.₄O₂.₂ and GaN(0001), with two interfaces", "formula": "Ga120Ta14Ti21H18N120O86", "method": "Quenched from the melt with the learned potential PET-MAD, and partly relaxed in r²SCAN with the channel's inner planes held. The barriers use this stack's line-up, HSE06 edges for the channel, and dielectric-dependent PBE0 edges for the vibrating glass. The channel is two mirrored halves, whose backs are capped with hydrogen and face each other across a gap.", "check_against_measurements": {"summary": "Barriers for holes were compared with 18 photoemission values from three groups, mostly of simple oxides on GaN. A change of insulator within one group's values was 0.63 eV off, against 1.03 eV for predicting no change, but among the metal oxides alone it was hardly better than predicting no change. Barriers for electrons failed the same check (1.6 eV off, no better than no change), and oxynitrides, the interface's own dipole and the other properties are unchecked.", "properties": {"barrier for holes": {"bar": "missed, with an error in a change of 0.63 eV, where 0.5 was allowed and predicting no change gives 1.03", "least_change_taken_as_resolved": "0.65 eV"}}, "failed": {"barrier for electrons": "an error in a change of 1.63 eV, against a bar of 0.50 and 1.60 for predicting no change"}}, "known_limit": "Against 12 measured cases on GaN and SiC, ten of this method's conduction edges were within about 0.8 eV, as often high as low. MgO's was about 3 eV too low, and that of an oxide of Al and Ti 1.5 eV too high. So a change in the barrier for electrons between insulators was no better than predicting none.", "caveats": ["By our own rule, a cell is partly crystallised if its cations' strongest Bragg peak is over half a perfect crystal's. Glassy ones have 0.15 to 0.4 of it, and some lie between.", "The hybrid's gaps of these glasses can miss those of real films by about 2 eV either way. Silica's is 9.9 eV against a measured 8.9 (Afanas'ev and Stesmans, 2000), and MgO's barriers on GaN are 2.3 eV for holes and 0.1 for electrons, against a measured 1.2 and 2.8 (Supardan and colleagues, 2019)."], "against_photoemission": "This very pair wasn't compared. In the check's TiO₂ on GaN, the insulator's conduction edge over the channel's valence edge is 0.53 eV above one group's measured value, and the barrier for holes is 0.34 eV above one group's measured value. This design may miss by another amount.", "quench_ps": 13.8, "partly_crystallised": false, "strongest_bragg_peak_of_the_cations": 0.216, "barriers_ev": {"electrons": 0.717, "holes": 1.107}, "r2scan_gap_at_one_k_point_ev": 1.744, "largest_force_left_ev_angstrom": 0.716, "structure_from_learned_potential": {"lattice_angstrom": [[9.567, 5.524, 0.0], [-9.567, 5.524, 0.0], [0.0, 0.0, 48.449]], "sites_fractional": [["Ga", 0.9965, 0.4999, 0.5801], ["Ga", 0.1609, 0.8316, 0.5788], ["Ga", 0.9961, 0.9959, 0.5776], ["Ga", 0.1661, 0.3343, 0.5793], ["Ga", 0.3278, 0.6668, 0.5803], ["Ga", 0.3329, 0.17, 0.5796], ["Ga", 0.5011, 0.4989, 0.5761], ["Ga", 0.6611, 0.8262, 0.5784], ["Ga", 0.4933, 0.9953, 0.5765], ["Ga", 0.6659, 0.3334, 0.5782], ["Ga", 0.8295, 0.6634, 0.5786], ["Ga", 0.8249, 0.1573, 0.5793], ["N", 0.162, 0.6653, 0.5655], ["N", 0.3272, 0.0005, 0.5664], ["N", 0.1638, 0.1664, 0.5663], ["N", 0.332, 0.5016, 0.566], ["N", 0.4953, 0.8281, 0.565], ["N", 0.4993, 0.3308, 0.5647], ["N", 0.6665, 0.6654, 0.5646], ["N", 0.8286, 0.9942, 0.5653], ["N", 0.6625, 0.1641, 0.5656], ["N", 0.8328, 0.4996, 0.5651], ["N", 0.9959, 0.8292, 0.5649], ["N", 0.9947, 0.3292, 0.568], ["Ga", 0.1661, 0.6664, 0.5257], ["Ga", 0.3319, 0.0001, 0.5256], ["Ga", 0.1666, 0.1668, 0.5258], ["Ga", 0.333, 0.501, 0.5257], ["Ga", 0.4992, 0.8316, 0.5253], ["Ga", 0.5002, 0.3326, 0.525], ["Ga", 0.6675, 0.6671, 0.5249], ["Ga", 0.8326, 0.999, 0.5254], ["Ga", 0.6666, 0.1668, 0.5254], ["Ga", 0.8339, 0.5005, 0.5254], ["Ga", 0.9994, 0.8322, 0.5252], ["Ga", 0.9992, 0.333, 0.5264], ["N", 0.0, 0.5, 0.5123], ["N", 0.1667, 0.8333, 0.5123], ["N", 0.0, 0.0, 0.5123], ["N", 0.1667, 0.3333, 0.5123], ["N", 0.3333, 0.6667, 0.5123], ["N", 0.3333, 0.1667, 0.5123], ["N", 0.5, 0.5, 0.5123], ["N", 0.6667, 0.8333, 0.5123], ["N", 0.5, 0.0, 0.5123], ["N", 0.6667, 0.3333, 0.5123], ["N", 0.8333, 0.6667, 0.5123], ["N", 0.8333, 0.1667, 0.5123], ["Ga", 0.0, 0.5, 0.4719], ["Ga", 0.1667, 0.8333, 0.4719], ["Ga", 0.0, 0.0, 0.4719], ["Ga", 0.1667, 0.3333, 0.4719], ["Ga", 0.3333, 0.6667, 0.4719], ["Ga", 0.3333, 0.1667, 0.4719], ["Ga", 0.5, 0.5, 0.4719], ["Ga", 0.6667, 0.8333, 0.4719], ["Ga", 0.5, 0.0, 0.4719], ["Ga", 0.6667, 0.3333, 0.4719], ["Ga", 0.8333, 0.6667, 0.4719], ["Ga", 0.8333, 0.1667, 0.4719], ["N", 0.1667, 0.6667, 0.4587], ["N", 0.3333, 1.0, 0.4587], ["N", 0.1667, 0.1667, 0.4587], ["N", 0.3333, 0.5, 0.4587], ["N", 0.5, 0.8333, 0.4587], ["N", 0.5, 0.3333, 0.4587], ["N", 0.6667, 0.6667, 0.4587], ["N", 0.8333, 1.0, 0.4587], ["N", 0.6667, 0.1667, 0.4587], ["N", 0.8333, 0.5, 0.4587], ["N", 0.0, 0.8333, 0.4587], ["N", 1.0, 0.3333, 0.4587], ["Ga", 0.1667, 0.6667, 0.4183], ["Ga", 0.3333, 1.0, 0.4183], ["Ga", 0.1667, 0.1667, 0.4183], ["Ga", 0.3333, 0.5, 0.4183], ["Ga", 0.5, 0.8333, 0.4183], ["Ga", 0.5, 0.3333, 0.4183], ["Ga", 0.6667, 0.6667, 0.4183], ["Ga", 0.8333, 1.0, 0.4183], ["Ga", 0.6667, 0.1667, 0.4183], ["Ga", 0.8333, 0.5, 0.4183], ["Ga", 0.0, 0.8333, 0.4183], ["Ga", 1.0, 0.3333, 0.4183], ["N", 0.0, 0.5, 0.4051], ["N", 0.1667, 0.8333, 0.4051], ["N", 0.0, 0.0, 0.4051], ["N", 0.1667, 0.3333, 0.4051], ["N", 0.3333, 0.6667, 0.4051], ["N", 0.3333, 0.1667, 0.4051], ["N", 0.5, 0.5, 0.4051], ["N", 0.6667, 0.8333, 0.4051], ["N", 0.5, 0.0, 0.4051], ["N", 0.6667, 0.3333, 0.4051], ["N", 0.8333, 0.6667, 0.4051], ["N", 0.8333, 0.1667, 0.4051], ["Ga", 0.0, 0.5, 0.3647], ["Ga", 0.1667, 0.8333, 0.3647], ["Ga", 0.0, 0.0, 0.3647], ["Ga", 0.1667, 0.3333, 0.3647], ["Ga", 0.3333, 0.6667, 0.3647], ["Ga", 0.3333, 0.1667, 0.3647], ["Ga", 0.5, 0.5, 0.3647], ["Ga", 0.6667, 0.8333, 0.3647], ["Ga", 0.5, 0.0, 0.3647], ["Ga", 0.6667, 0.3333, 0.3647], ["Ga", 0.8333, 0.6667, 0.3647], ["Ga", 0.8333, 0.1667, 0.3647], ["N", 0.1667, 0.6667, 0.3515], ["N", 0.3333, 1.0, 0.3515], ["N", 0.1667, 0.1667, 0.3515], ["N", 0.3333, 0.5, 0.3515], ["N", 0.5, 0.8333, 0.3515], ["N", 0.5, 0.3333, 0.3515], ["N", 0.6667, 0.6667, 0.3515], ["N", 0.8333, 1.0, 0.3515], ["N", 0.6667, 0.1667, 0.3515], ["N", 0.8333, 0.5, 0.3515], ["N", 0.0, 0.8333, 0.3515], ["N", 1.0, 0.3333, 0.3515], ["H", 0.3333, 1.0, 0.3304], ["H", 0.1667, 0.1667, 0.3304], ["H", 0.3333, 0.5, 0.3304], ["H", 0.5, 0.8333, 0.3304], ["H", 0.6667, 0.6667, 0.3304], ["H", 0.6667, 0.1667, 0.3304], ["H", 0.8333, 0.5, 0.3304], ["H", 0.0, 0.8333, 0.3304], ["H", 1.0, 0.3333, 0.3304], ["Ga", 0.997, 0.4964, 0.9985], ["Ga", 0.1636, 0.837, 0.0012], ["Ga", 0.9969, 0.9998, 0.0004], ["Ga", 0.1656, 0.3338, 0.0005], ["Ga", 0.333, 0.665, 0.0008], ["Ga", 0.3333, 0.1642, 0.9997], ["Ga", 0.4981, 0.5008, 0.9997], ["Ga", 0.6642, 0.8373, 0.9994], ["Ga", 0.4938, 0.9956, 0.9975], ["Ga", 0.6659, 0.3336, 0.9996], ["Ga", 0.8318, 0.6655, 0.0001], ["Ga", 0.8333, 0.168, 0.0007], ["N", 0.1644, 0.6671, 0.0118], ["N", 0.3338, 1.0, 0.0136], ["N", 0.1663, 0.1651, 0.0124], ["N", 0.3324, 0.4989, 0.0138], ["N", 0.4977, 0.8346, 0.0136], ["N", 0.4983, 0.3333, 0.0135], ["N", 0.6655, 0.6694, 0.0121], ["N", 0.8315, 0.0003, 0.0137], ["N", 0.6617, 0.163, 0.0117], ["N", 0.8325, 0.4994, 0.0129], ["N", 0.9958, 0.8332, 0.0142], ["N", 0.9987, 0.3331, 0.0143], ["Ga", 0.1661, 0.6663, 0.0529], ["Ga", 0.3344, 0.0004, 0.0535], ["Ga", 0.1669, 0.1664, 0.0531], ["Ga", 0.3336, 0.4997, 0.0537], ["Ga", 0.5001, 0.8343, 0.0534], ["Ga", 0.4998, 0.3334, 0.0533], ["Ga", 0.6665, 0.6673, 0.053], ["Ga", 0.8331, 0.9999, 0.0536], ["Ga", 0.6654, 0.1657, 0.0527], ["Ga", 0.8335, 0.4997, 0.0532], ["Ga", 0.9993, 0.8334, 0.0539], ["Ga", 0.9999, 0.3335, 0.0537], ["N", 0.0, 0.5, 0.0668], ["N", 0.1667, 0.8333, 0.0668], ["N", 0.0, 0.0, 0.0668], ["N", 0.1667, 0.3333, 0.0668], ["N", 0.3333, 0.6667, 0.0668], ["N", 0.3333, 0.1667, 0.0668], ["N", 0.5, 0.5, 0.0668], ["N", 0.6667, 0.8333, 0.0668], ["N", 0.5, 0.0, 0.0668], ["N", 0.6667, 0.3333, 0.0668], ["N", 0.8333, 0.6667, 0.0668], ["N", 0.8333, 0.1667, 0.0668], ["Ga", 0.0, 0.5, 0.1072], ["Ga", 0.1667, 0.8333, 0.1072], ["Ga", 0.0, 0.0, 0.1072], ["Ga", 0.1667, 0.3333, 0.1072], ["Ga", 0.3333, 0.6667, 0.1072], ["Ga", 0.3333, 0.1667, 0.1072], ["Ga", 0.5, 0.5, 0.1072], ["Ga", 0.6667, 0.8333, 0.1072], ["Ga", 0.5, 0.0, 0.1072], ["Ga", 0.6667, 0.3333, 0.1072], ["Ga", 0.8333, 0.6667, 0.1072], ["Ga", 0.8333, 0.1667, 0.1072], ["N", 0.1667, 0.6667, 0.1204], ["N", 0.3333, 1.0, 0.1204], ["N", 0.1667, 0.1667, 0.1204], ["N", 0.3333, 0.5, 0.1204], ["N", 0.5, 0.8333, 0.1204], ["N", 0.5, 0.3333, 0.1204], ["N", 0.6667, 0.6667, 0.1204], ["N", 0.8333, 1.0, 0.1204], ["N", 0.6667, 0.1667, 0.1204], ["N", 0.8333, 0.5, 0.1204], ["N", 0.0, 0.8333, 0.1204], ["N", 1.0, 0.3333, 0.1204], ["Ga", 0.1667, 0.6667, 0.1608], ["Ga", 0.3333, 1.0, 0.1608], ["Ga", 0.1667, 0.1667, 0.1608], ["Ga", 0.3333, 0.5, 0.1608], ["Ga", 0.5, 0.8333, 0.1608], ["Ga", 0.5, 0.3333, 0.1608], ["Ga", 0.6667, 0.6667, 0.1608], ["Ga", 0.8333, 1.0, 0.1608], ["Ga", 0.6667, 0.1667, 0.1608], ["Ga", 0.8333, 0.5, 0.1608], ["Ga", 0.0, 0.8333, 0.1608], ["Ga", 1.0, 0.3333, 0.1608], ["N", 0.0, 0.5, 0.174], ["N", 0.1667, 0.8333, 0.174], ["N", 0.0, 0.0, 0.174], ["N", 0.1667, 0.3333, 0.174], ["N", 0.3333, 0.6667, 0.174], ["N", 0.3333, 0.1667, 0.174], ["N", 0.5, 0.5, 0.174], ["N", 0.6667, 0.8333, 0.174], ["N", 0.5, 0.0, 0.174], ["N", 0.6667, 0.3333, 0.174], ["N", 0.8333, 0.6667, 0.174], ["N", 0.8333, 0.1667, 0.174], ["Ga", 0.0, 0.5, 0.2144], ["Ga", 0.1667, 0.8333, 0.2144], ["Ga", 0.0, 0.0, 0.2144], ["Ga", 0.1667, 0.3333, 0.2144], ["Ga", 0.3333, 0.6667, 0.2144], ["Ga", 0.3333, 0.1667, 0.2144], ["Ga", 0.5, 0.5, 0.2144], ["Ga", 0.6667, 0.8333, 0.2144], ["Ga", 0.5, 0.0, 0.2144], ["Ga", 0.6667, 0.3333, 0.2144], ["Ga", 0.8333, 0.6667, 0.2144], ["Ga", 0.8333, 0.1667, 0.2144], ["N", 0.1667, 0.6667, 0.2276], ["N", 0.3333, 1.0, 0.2276], ["N", 0.1667, 0.1667, 0.2276], ["N", 0.3333, 0.5, 0.2276], ["N", 0.5, 0.8333, 0.2276], ["N", 0.5, 0.3333, 0.2276], ["N", 0.6667, 0.6667, 0.2276], ["N", 0.8333, 1.0, 0.2276], ["N", 0.6667, 0.1667, 0.2276], ["N", 0.8333, 0.5, 0.2276], ["N", 0.0, 0.8333, 0.2276], ["N", 1.0, 0.3333, 0.2276], ["H", 0.3333, 1.0, 0.2487], ["H", 0.1667, 0.1667, 0.2487], ["H", 0.3333, 0.5, 0.2487], ["H", 0.5, 0.8333, 0.2487], ["H", 0.6667, 0.6667, 0.2487], ["H", 0.6667, 0.1667, 0.2487], ["H", 0.8333, 0.5, 0.2487], ["H", 0.0, 0.8333, 0.2487], ["H", 1.0, 0.3333, 0.2487], ["Ta", 0.1119, 0.6451, 0.9059], ["Ti", 0.6968, 0.2331, 0.7521], ["O", 0.7989, 0.0767, 0.6885], ["O", 0.9759, 0.6637, 0.6579], ["Ta", 0.8396, 0.0264, 0.9371], ["Ti", 0.614, 0.642, 0.6407], ["O", 0.8203, 0.3463, 0.7771], ["O", 0.9874, 0.9607, 0.6145], ["O", 0.5135, 0.2152, 0.7539], ["Ti", 0.0944, 0.6714, 0.83], ["O", 0.1386, 0.6653, 0.8692], ["Ti", 0.4814, 0.7988, 0.9412], ["O", 0.1049, 0.7661, 0.7974], ["O", 0.3308, 0.0555, 0.9074], ["O", 0.132, 0.8186, 0.6175], ["O", 0.0906, 0.9562, 0.6675], ["O", 0.353, 0.2189, 0.6165], ["O", 0.0958, 0.8137, 0.9186], ["Ti", 0.4015, 0.0558, 0.7316], ["O", 0.3982, 0.8918, 0.7393], ["Ta", 0.5229, 0.8537, 0.7634], ["O", 0.1686, 0.128, 0.8702], ["O", 0.911, 0.5751, 0.9006], ["O", 0.3121, 0.3034, 0.9187], ["O", 0.5927, 0.843, 0.6657], ["O", 0.0935, 0.2419, 0.7116], ["O", 0.3379, 0.7513, 0.7797], ["O", 0.2813, 0.6675, 0.6169], ["O", 0.5433, 0.322, 0.9073], ["Ti", 0.8668, 0.641, 0.8708], ["O", 0.9921, 0.5204, 0.6185], ["O", 0.6786, 0.5032, 0.6632], ["O", 0.655, 0.672, 0.6988], ["O", 0.1108, 0.4808, 0.9138], ["Ta", 0.34, 0.3546, 0.6374], ["O", 0.6261, 0.8495, 0.7252], ["O", 0.0854, 0.5236, 0.813], ["O", 0.4483, 0.9548, 0.959], ["O", 0.7167, 0.6675, 0.8752], ["Ti", 0.1539, 0.6821, 0.6373], ["O", 0.0206, 0.254, 0.8029], ["O", 0.8275, 0.3631, 0.6661], ["Ti", 0.0743, 0.6708, 0.6994], ["O", 0.2547, 0.205, 0.8111], ["O", 0.5236, 0.7031, 0.9137], ["Ti", 0.293, 0.9379, 0.9368], ["O", 0.9013, 0.5779, 0.8394], ["O", 0.6872, 0.9668, 0.9116], ["O", 0.4349, 0.3374, 0.8575], ["O", 0.802, 0.8051, 0.6585], ["O", 0.9301, 0.9698, 0.7063], ["Ta", 0.6186, 0.9712, 0.6349], ["Ta", 0.7063, 0.5154, 0.7026], ["O", 0.8555, 0.1717, 0.9627], ["O", 0.6591, 0.8774, 0.962], ["Ta", 0.0077, 0.988, 0.8534], ["O", 0.9461, 0.0748, 0.7596], ["O", 0.4503, 0.5377, 0.6577], ["O", 0.5654, 0.4794, 0.7306], ["O", 0.496, 0.3748, 0.7962], ["Ti", 0.074, 0.1399, 0.789], ["O", 0.5804, 0.8675, 0.8016], ["O", 0.8617, 0.6825, 0.9622], ["Ti", 0.0318, 0.3465, 0.9429], ["O", 0.1313, 0.7462, 0.7336], ["O", 0.6448, 0.0582, 0.7629], ["Ti", 0.5191, 0.6158, 0.7287], ["O", 0.2871, 0.0095, 0.7678], ["O", 0.7136, 0.3557, 0.7145], ["O", 0.9994, 0.9975, 0.8146], ["O", 0.3399, 0.5401, 0.7166], ["O", 0.8891, 0.6431, 0.7082], ["O", 0.9678, 0.1798, 0.918], ["Ti", 0.9989, 0.3917, 0.7879], ["Ta", 0.353, 0.2246, 0.8912], ["O", 0.1552, 0.888, 0.9649], ["Ti", 0.9219, 0.1179, 0.7257], ["Ta", 0.6761, 0.8057, 0.8902], ["Ti", 0.8193, 0.4793, 0.6393], ["O", 0.8472, 0.8595, 0.918], ["O", 0.2299, 0.2249, 0.7612], ["Ta", 0.7318, 0.8702, 0.6918], ["O", 0.5552, 0.7923, 0.8593], ["O", 0.8355, 0.2291, 0.7268], ["Ta", 0.4483, 0.7398, 0.8273], ["O", 0.0658, 0.5023, 0.7025], ["O", 0.6507, 0.3375, 0.962], ["O", 0.6226, 0.7912, 0.6164], ["O", 0.2497, 0.2423, 0.6687], ["O", 0.5054, 0.4882, 0.9618], ["O", 0.5189, 0.498, 0.6141], ["O", 0.6184, 0.1051, 0.6587], ["Ti", 0.1448, 0.0962, 0.6924], ["O", 0.1596, 0.3403, 0.9631], ["O", 0.8158, 0.6587, 0.6174], ["Ti", 0.1557, 0.4332, 0.722], ["Ti", 0.3957, 0.3804, 0.8247], ["O", 0.2689, 0.0729, 0.7111], ["Ta", 0.7271, 0.2084, 0.6899], ["Ti", 0.9709, 0.8293, 0.943], ["O", 0.1062, 0.4376, 0.757], ["Ti", 0.3628, 0.2121, 0.7783], ["O", 0.3072, 0.7865, 0.9209], ["O", 0.0078, 0.8244, 0.8606], ["O", 0.3072, 0.775, 0.8326], ["O", 0.4754, 0.9554, 0.6136], ["O", 0.3748, 0.6693, 0.9639], ["O", 0.7027, 0.3585, 0.6151], ["Ta", 0.4991, 0.3346, 0.9447], ["O", 0.3614, 0.1643, 0.9615], ["O", 0.8417, 0.9606, 0.8663], ["O", 0.5195, 0.6758, 0.7629], ["O", 0.2161, 0.7374, 0.673], ["Ta", 0.971, 0.8294, 0.6405], ["O", 0.7781, 0.0897, 0.6152], ["O", 0.3901, 0.5477, 0.823], ["O", 0.9669, 0.9828, 0.9618], ["Ti", 0.219, 0.8157, 0.7675], ["O", 0.2018, 0.3582, 0.6173], ["O", 0.9919, 0.4667, 0.9617], ["O", 0.5532, 0.1059, 0.7093]]}, "structure_after_r2scan": {"lattice_angstrom": [[9.567, 5.524, 0.0], [-9.567, 5.524, 0.0], [0.0, 0.0, 48.449]], "sites_fractional": [["Ga", 0.0003, 0.5005, 0.5798], ["Ga", 0.1645, 0.8319, 0.5785], ["Ga", 0.9993, 0.9963, 0.5783], ["Ga", 0.1704, 0.3347, 0.5803], ["Ga", 0.3317, 0.6664, 0.5798], ["Ga", 0.3366, 0.1703, 0.5799], ["Ga", 0.5045, 0.4992, 0.576], ["Ga", 0.6644, 0.8269, 0.5789], ["Ga", 0.4972, 0.9955, 0.5776], ["Ga", 0.6696, 0.3342, 0.5789], ["Ga", 0.8332, 0.6639, 0.579], ["Ga", 0.8288, 0.1584, 0.5798], ["N", 0.1658, 0.6659, 0.5654], ["N", 0.3317, 0.0009, 0.5667], ["N", 0.1673, 0.167, 0.5668], ["N", 0.335, 0.5009, 0.5661], ["N", 0.4991, 0.8291, 0.5654], ["N", 0.5031, 0.3313, 0.5649], ["N", 0.6701, 0.6666, 0.5648], ["N", 0.8317, 0.9948, 0.5657], ["N", 0.6658, 0.1645, 0.5662], ["N", 0.8359, 0.5003, 0.5653], ["N", 0.9988, 0.8298, 0.5651], ["N", 0.9989, 0.3297, 0.5683], ["Ga", 0.1665, 0.6666, 0.5256], ["Ga", 0.3329, 0.0005, 0.5258], ["Ga", 0.1671, 0.1671, 0.526], ["Ga", 0.3332, 0.5006, 0.5256], ["Ga", 0.4998, 0.8321, 0.5254], ["Ga", 0.5007, 0.3325, 0.5251], ["Ga", 0.6681, 0.6676, 0.525], ["Ga", 0.833, 0.9991, 0.5256], ["Ga", 0.6669, 0.1669, 0.5257], ["Ga", 0.834, 0.5006, 0.5255], ["Ga", 0.9996, 0.8324, 0.5253], ["Ga", 1.0, 0.333, 0.5265], ["N", 0.0, 0.5, 0.5123], ["N", 0.1667, 0.8333, 0.5123], ["N", 0.0, 0.0, 0.5123], ["N", 0.1667, 0.3333, 0.5123], ["N", 0.3333, 0.6667, 0.5123], ["N", 0.3333, 0.1667, 0.5123], ["N", 0.5, 0.5, 0.5123], ["N", 0.6667, 0.8333, 0.5123], ["N", 0.5, 0.0, 0.5123], ["N", 0.6667, 0.3333, 0.5123], ["N", 0.8333, 0.6667, 0.5123], ["N", 0.8333, 0.1667, 0.5123], ["Ga", 0.0, 0.5, 0.4719], ["Ga", 0.1667, 0.8333, 0.4719], ["Ga", 0.0, 0.0, 0.4719], ["Ga", 0.1667, 0.3333, 0.4719], ["Ga", 0.3333, 0.6667, 0.4719], ["Ga", 0.3333, 0.1667, 0.4719], ["Ga", 0.5, 0.5, 0.4719], ["Ga", 0.6667, 0.8333, 0.4719], ["Ga", 0.5, 0.0, 0.4719], ["Ga", 0.6667, 0.3333, 0.4719], ["Ga", 0.8333, 0.6667, 0.4719], ["Ga", 0.8333, 0.1667, 0.4719], ["N", 0.1667, 0.6667, 0.4587], ["N", 0.3333, 1.0, 0.4587], ["N", 0.1667, 0.1667, 0.4587], ["N", 0.3333, 0.5, 0.4587], ["N", 0.5, 0.8333, 0.4587], ["N", 0.5, 0.3333, 0.4587], ["N", 0.6667, 0.6667, 0.4587], ["N", 0.8333, 1.0, 0.4587], ["N", 0.6667, 0.1667, 0.4587], ["N", 0.8333, 0.5, 0.4587], ["N", 0.0, 0.8333, 0.4587], ["N", 1.0, 0.3333, 0.4587], ["Ga", 0.1667, 0.6667, 0.4183], ["Ga", 0.3333, 1.0, 0.4183], ["Ga", 0.1667, 0.1667, 0.4183], ["Ga", 0.3333, 0.5, 0.4183], ["Ga", 0.5, 0.8333, 0.4183], ["Ga", 0.5, 0.3333, 0.4183], ["Ga", 0.6667, 0.6667, 0.4183], ["Ga", 0.8333, 1.0, 0.4183], ["Ga", 0.6667, 0.1667, 0.4183], ["Ga", 0.8333, 0.5, 0.4183], ["Ga", 0.0, 0.8333, 0.4183], ["Ga", 1.0, 0.3333, 0.4183], ["N", 0.0, 0.5, 0.4051], ["N", 0.1667, 0.8333, 0.4051], ["N", 0.0, 0.0, 0.4051], ["N", 0.1667, 0.3333, 0.4051], ["N", 0.3333, 0.6667, 0.4051], ["N", 0.3333, 0.1667, 0.4051], ["N", 0.5, 0.5, 0.4051], ["N", 0.6667, 0.8333, 0.4051], ["N", 0.5, 0.0, 0.4051], ["N", 0.6667, 0.3333, 0.4051], ["N", 0.8333, 0.6667, 0.4051], ["N", 0.8333, 0.1667, 0.4051], ["Ga", 0.0, 0.5, 0.3647], ["Ga", 0.1667, 0.8333, 0.3647], ["Ga", 0.0, 0.0, 0.3647], ["Ga", 0.1667, 0.3333, 0.3647], ["Ga", 0.3333, 0.6667, 0.3647], ["Ga", 0.3333, 0.1667, 0.3647], ["Ga", 0.5, 0.5, 0.3647], ["Ga", 0.6667, 0.8333, 0.3647], ["Ga", 0.5, 0.0, 0.3647], ["Ga", 0.6667, 0.3333, 0.3647], ["Ga", 0.8333, 0.6667, 0.3647], ["Ga", 0.8333, 0.1667, 0.3647], ["N", 0.1667, 0.6667, 0.3515], ["N", 0.3333, 1.0, 0.3515], ["N", 0.1667, 0.1667, 0.3515], ["N", 0.3333, 0.5, 0.3515], ["N", 0.5, 0.8333, 0.3515], ["N", 0.5, 0.3333, 0.3515], ["N", 0.6667, 0.6667, 0.3515], ["N", 0.8333, 1.0, 0.3515], ["N", 0.6667, 0.1667, 0.3515], ["N", 0.8333, 0.5, 0.3515], ["N", 0.0, 0.8333, 0.3515], ["N", 1.0, 0.3333, 0.3515], ["H", 0.3333, 1.0, 0.3304], ["H", 0.1667, 0.1667, 0.3304], ["H", 0.3333, 0.5, 0.3304], ["H", 0.5, 0.8333, 0.3304], ["H", 0.6667, 0.6667, 0.3304], ["H", 0.6667, 0.1667, 0.3304], ["H", 0.8333, 0.5, 0.3304], ["H", 0.0, 0.8333, 0.3304], ["H", 1.0, 0.3333, 0.3304], ["Ga", 0.9971, 0.4959, 0.9991], ["Ga", 0.1646, 0.8377, 0.0016], ["Ga", 0.9975, 0.9998, 0.0005], ["Ga", 0.166, 0.3341, 0.0009], ["Ga", 0.3347, 0.6656, 0.0008], ["Ga", 0.3344, 0.1642, 0.0], ["Ga", 0.4989, 0.5006, 0.9999], ["Ga", 0.6651, 0.8381, 0.9994], ["Ga", 0.4941, 0.9955, 0.9977], ["Ga", 0.667, 0.3338, 0.0], ["Ga", 0.8331, 0.6663, 0.0004], ["Ga", 0.834, 0.1676, 0.0008], ["N", 0.1656, 0.6675, 0.0117], ["N", 0.3347, 0.0001, 0.0138], ["N", 0.1671, 0.1653, 0.0124], ["N", 0.3333, 0.4994, 0.0138], ["N", 0.499, 0.8351, 0.0136], ["N", 0.4992, 0.3335, 0.0137], ["N", 0.6663, 0.6699, 0.012], ["N", 0.8325, 0.0004, 0.0137], ["N", 0.6627, 0.1631, 0.0117], ["N", 0.8331, 0.5001, 0.0131], ["N", 0.9969, 0.8338, 0.0143], ["N", 0.9992, 0.3328, 0.0145], ["Ga", 0.1663, 0.6664, 0.0529], ["Ga", 0.3346, 0.0006, 0.0536], ["Ga", 0.167, 0.1665, 0.0532], ["Ga", 0.3336, 0.4999, 0.0537], ["Ga", 0.5003, 0.8344, 0.0534], ["Ga", 0.4998, 0.3334, 0.0534], ["Ga", 0.6666, 0.6674, 0.0529], ["Ga", 0.8331, 0.9999, 0.0536], ["Ga", 0.6654, 0.1655, 0.0528], ["Ga", 0.8335, 0.5, 0.0533], ["Ga", 0.9993, 0.8335, 0.054], ["Ga", 0.9999, 0.3334, 0.0539], ["N", 0.0, 0.5, 0.0668], ["N", 0.1667, 0.8333, 0.0668], ["N", 0.0, 0.0, 0.0668], ["N", 0.1667, 0.3333, 0.0668], ["N", 0.3333, 0.6667, 0.0668], ["N", 0.3333, 0.1667, 0.0668], ["N", 0.5, 0.5, 0.0668], ["N", 0.6667, 0.8333, 0.0668], ["N", 0.5, 0.0, 0.0668], ["N", 0.6667, 0.3333, 0.0668], ["N", 0.8333, 0.6667, 0.0668], ["N", 0.8333, 0.1667, 0.0668], ["Ga", 0.0, 0.5, 0.1072], ["Ga", 0.1667, 0.8333, 0.1072], ["Ga", 0.0, 0.0, 0.1072], ["Ga", 0.1667, 0.3333, 0.1072], ["Ga", 0.3333, 0.6667, 0.1072], ["Ga", 0.3333, 0.1667, 0.1072], ["Ga", 0.5, 0.5, 0.1072], ["Ga", 0.6667, 0.8333, 0.1072], ["Ga", 0.5, 0.0, 0.1072], ["Ga", 0.6667, 0.3333, 0.1072], ["Ga", 0.8333, 0.6667, 0.1072], ["Ga", 0.8333, 0.1667, 0.1072], ["N", 0.1667, 0.6667, 0.1204], ["N", 0.3333, 1.0, 0.1204], ["N", 0.1667, 0.1667, 0.1204], ["N", 0.3333, 0.5, 0.1204], ["N", 0.5, 0.8333, 0.1204], ["N", 0.5, 0.3333, 0.1204], ["N", 0.6667, 0.6667, 0.1204], ["N", 0.8333, 1.0, 0.1204], ["N", 0.6667, 0.1667, 0.1204], ["N", 0.8333, 0.5, 0.1204], ["N", 0.0, 0.8333, 0.1204], ["N", 1.0, 0.3333, 0.1204], ["Ga", 0.1667, 0.6667, 0.1608], ["Ga", 0.3333, 1.0, 0.1608], ["Ga", 0.1667, 0.1667, 0.1608], ["Ga", 0.3333, 0.5, 0.1608], ["Ga", 0.5, 0.8333, 0.1608], ["Ga", 0.5, 0.3333, 0.1608], ["Ga", 0.6667, 0.6667, 0.1608], ["Ga", 0.8333, 1.0, 0.1608], ["Ga", 0.6667, 0.1667, 0.1608], ["Ga", 0.8333, 0.5, 0.1608], ["Ga", 0.0, 0.8333, 0.1608], ["Ga", 1.0, 0.3333, 0.1608], ["N", 0.0, 0.5, 0.174], ["N", 0.1667, 0.8333, 0.174], ["N", 0.0, 0.0, 0.174], ["N", 0.1667, 0.3333, 0.174], ["N", 0.3333, 0.6667, 0.174], ["N", 0.3333, 0.1667, 0.174], ["N", 0.5, 0.5, 0.174], ["N", 0.6667, 0.8333, 0.174], ["N", 0.5, 0.0, 0.174], ["N", 0.6667, 0.3333, 0.174], ["N", 0.8333, 0.6667, 0.174], ["N", 0.8333, 0.1667, 0.174], ["Ga", 0.0, 0.5, 0.2144], ["Ga", 0.1667, 0.8333, 0.2144], ["Ga", 0.0, 0.0, 0.2144], ["Ga", 0.1667, 0.3333, 0.2144], ["Ga", 0.3333, 0.6667, 0.2144], ["Ga", 0.3333, 0.1667, 0.2144], ["Ga", 0.5, 0.5, 0.2144], ["Ga", 0.6667, 0.8333, 0.2144], ["Ga", 0.5, 0.0, 0.2144], ["Ga", 0.6667, 0.3333, 0.2144], ["Ga", 0.8333, 0.6667, 0.2144], ["Ga", 0.8333, 0.1667, 0.2144], ["N", 0.1667, 0.6667, 0.2276], ["N", 0.3333, 1.0, 0.2276], ["N", 0.1667, 0.1667, 0.2276], ["N", 0.3333, 0.5, 0.2276], ["N", 0.5, 0.8333, 0.2276], ["N", 0.5, 0.3333, 0.2276], ["N", 0.6667, 0.6667, 0.2276], ["N", 0.8333, 1.0, 0.2276], ["N", 0.6667, 0.1667, 0.2276], ["N", 0.8333, 0.5, 0.2276], ["N", 0.0, 0.8333, 0.2276], ["N", 1.0, 0.3333, 0.2276], ["H", 0.3333, 1.0, 0.2487], ["H", 0.1667, 0.1667, 0.2487], ["H", 0.3333, 0.5, 0.2487], ["H", 0.5, 0.8333, 0.2487], ["H", 0.6667, 0.6667, 0.2487], ["H", 0.6667, 0.1667, 0.2487], ["H", 0.8333, 0.5, 0.2487], ["H", 0.0, 0.8333, 0.2487], ["H", 1.0, 0.3333, 0.2487], ["Ta", 0.1223, 0.6503, 0.905], ["Ti", 0.7206, 0.2434, 0.7515], ["O", 0.8335, 0.0909, 0.6859], ["O", 0.9919, 0.6666, 0.6579], ["Ta", 0.8406, 0.0257, 0.9367], ["Ti", 0.6347, 0.647, 0.6398], ["O", 0.8447, 0.3588, 0.7765], ["O", 0.9994, 0.965, 0.6152], ["O", 0.5321, 0.2159, 0.754], ["Ti", 0.1115, 0.6642, 0.8292], ["O", 0.1526, 0.6645, 0.8683], ["Ti", 0.4858, 0.7992, 0.9409], ["O", 0.1289, 0.7483, 0.7945], ["O", 0.3304, 0.0578, 0.9074], ["O", 0.1437, 0.8206, 0.6172], ["O", 0.1142, 0.9601, 0.667], ["O", 0.3634, 0.2192, 0.6169], ["O", 0.1005, 0.8124, 0.9194], ["Ti", 0.4266, 0.0552, 0.7317], ["O", 0.4338, 0.8952, 0.7406], ["Ta", 0.5704, 0.8735, 0.7642], ["O", 0.1738, 0.1382, 0.8695], ["O", 0.9204, 0.5806, 0.8986], ["O", 0.3122, 0.3004, 0.9192], ["O", 0.6144, 0.8564, 0.6677], ["O", 0.1165, 0.2441, 0.7133], ["O", 0.3821, 0.7575, 0.7815], ["O", 0.2958, 0.6679, 0.6168], ["O", 0.5459, 0.3241, 0.9072], ["Ti", 0.8783, 0.6492, 0.8693], ["O", 0.0038, 0.5235, 0.6181], ["O", 0.7016, 0.5111, 0.6643], ["O", 0.6779, 0.6823, 0.7026], ["O", 0.1143, 0.4861, 0.9147], ["Ta", 0.3567, 0.359, 0.6372], ["O", 0.6942, 0.9062, 0.7271], ["O", 0.1011, 0.5077, 0.816], ["O", 0.4498, 0.9545, 0.9593], ["O", 0.7255, 0.6684, 0.8751], ["Ti", 0.1684, 0.6839, 0.6366], ["O", 0.034, 0.2467, 0.8023], ["O", 0.8492, 0.3692, 0.6657], ["Ti", 0.096, 0.6721, 0.6991], ["O", 0.2676, 0.1966, 0.8114], ["O", 0.5302, 0.7044, 0.9132], ["Ti", 0.2954, 0.9401, 0.9373], ["O", 0.9237, 0.595, 0.8372], ["O", 0.6901, 0.9668, 0.9106], ["O", 0.4422, 0.3448, 0.8574], ["O", 0.8196, 0.8042, 0.6595], ["O", 0.9599, 0.9779, 0.705], ["Ta", 0.6324, 0.9781, 0.636], ["Ta", 0.7326, 0.5241, 0.703], ["O", 0.8561, 0.1687, 0.963], ["O", 0.6612, 0.8785, 0.9619], ["Ta", 0.016, 0.9932, 0.8532], ["O", 0.9626, 0.0669, 0.7594], ["O", 0.4767, 0.5436, 0.6583], ["O", 0.584, 0.4702, 0.7307], ["O", 0.5098, 0.366, 0.7973], ["Ti", 0.0886, 0.1318, 0.7887], ["O", 0.6169, 0.875, 0.8023], ["O", 0.8633, 0.6841, 0.9624], ["Ti", 0.0311, 0.3465, 0.9432], ["O", 0.1699, 0.7497, 0.7322], ["O", 0.6741, 0.0764, 0.7666], ["Ti", 0.5368, 0.6028, 0.7296], ["O", 0.3123, 0.003, 0.7685], ["O", 0.7394, 0.3623, 0.7141], ["O", 0.0093, 0.9897, 0.814], ["O", 0.3579, 0.5429, 0.7187], ["O", 0.9151, 0.6496, 0.71], ["O", 0.9705, 0.1819, 0.9184], ["Ti", 0.0173, 0.3894, 0.7884], ["Ta", 0.3573, 0.2281, 0.8913], ["O", 0.1581, 0.8898, 0.9653], ["Ti", 0.9397, 0.115, 0.7258], ["Ta", 0.6791, 0.8061, 0.8889], ["Ti", 0.8352, 0.4826, 0.6393], ["O", 0.8487, 0.8596, 0.9182], ["O", 0.2479, 0.2173, 0.7616], ["Ta", 0.7584, 0.8819, 0.6921], ["O", 0.5616, 0.7871, 0.8575], ["O", 0.8582, 0.2311, 0.7272], ["Ta", 0.4608, 0.74, 0.8241], ["O", 0.0827, 0.5012, 0.7031], ["O", 0.6522, 0.3372, 0.9624], ["O", 0.638, 0.797, 0.6175], ["O", 0.2764, 0.2517, 0.6698], ["O", 0.5041, 0.4845, 0.9621], ["O", 0.5304, 0.4994, 0.6137], ["O", 0.6312, 0.1107, 0.6602], ["Ti", 0.1699, 0.1006, 0.6925], ["O", 0.159, 0.3419, 0.9635], ["O", 0.8257, 0.6609, 0.6179], ["Ti", 0.1729, 0.4332, 0.7227], ["Ti", 0.4036, 0.3772, 0.8241], ["O", 0.2913, 0.0732, 0.7115], ["Ta", 0.7534, 0.214, 0.6898], ["Ti", 0.9715, 0.8293, 0.9428], ["O", 0.1296, 0.44, 0.7581], ["Ti", 0.3791, 0.2031, 0.779], ["O", 0.3133, 0.7904, 0.9207], ["O", 0.0211, 0.8357, 0.8635], ["O", 0.3228, 0.7775, 0.8319], ["O", 0.4872, 0.9593, 0.615], ["O", 0.38, 0.6718, 0.964], ["O", 0.7123, 0.3609, 0.6157], ["Ta", 0.5014, 0.3335, 0.945], ["O", 0.3646, 0.1632, 0.9619], ["O", 0.8502, 0.9649, 0.8665], ["O", 0.5726, 0.6983, 0.761], ["O", 0.2333, 0.736, 0.6719], ["Ta", 0.9897, 0.8346, 0.6407], ["O", 0.791, 0.0978, 0.6162], ["O", 0.4033, 0.5478, 0.8208], ["O", 0.968, 0.982, 0.962], ["Ti", 0.2532, 0.8113, 0.7669], ["O", 0.2147, 0.3613, 0.6183], ["O", 0.987, 0.4619, 0.9623], ["O", 0.585, 0.1096, 0.7116]]}, "definitions": "The barrier for holes is the channel's valence edge less the insulator's, and that for electrons is the insulator's conduction edge less the channel's. By our own rule, the glass's valence edge passes over one filled level for every 20 anions, which in oxides usually puts it 0.2 to 0.7 eV under the highest, and with nitrogen can put it further. Its conduction edge passes over up to as many empty levels that are spread over fewer than ten atoms.", "run_times": ["r²SCAN and HSE06 on the channel's crystal (4 atoms): 11 s on 16 vCPUs (Intel Xeon).", "melt, quench and vibrations of the glass with PET-MAD, 6 runs (96 atoms): 2,387 to 5,076 s each on 4 vCPUs (AMD EPYC).", "r²SCAN relaxation of the glass in the DFT code, 6 runs (96 atoms): 138 to 1,057 s each on 16 vCPUs (AMD EPYC, Intel Xeon).", "levels of the glass in the DFT code, once with HSE06 and twice with dielectric-dependent PBE0, 6 runs (96 atoms): 223 to 655 s each on 16 vCPUs (AMD EPYC, Intel Xeon).", "melt and quench of the insulator on the channel with PET-MAD, 10 runs (289 atoms): 790 to 1,932 s each on 16 vCPUs (AMD EPYC, Intel Xeon).", "r²SCAN relaxation of the stack in the DFT code, 10 runs (379 atoms): 419 to 1,369 s each on 16 vCPUs (AMD EPYC, Intel Xeon)."]}